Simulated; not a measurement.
{"formula": "Sr4BiSbO", "space_group": "I4mm", "property": "surface energy and band edges", "of": {"face": "(1 0 1)", "terminations": ["Sr, with Sb at 0.90 Å beneath it as cut", "SrO, with Sr at 0.74 Å beneath it as cut"]}, "method": {"name": "r²SCAN+rVV10 on a slab", "program": "dft"}, "notes": ["The slab's two sides differ, so its energy and stress are their means, and any pair of numbers is in the order of the terminations.", "The slab is bare and stoichiometric. A learned potential (PET-OMat) chose its cut and starting positions, from which r²SCAN+rVV10 relaxed it, with its middle held.", "The values leave out spin–orbit coupling.", "The remaining notes are on the crystal's structure and ground state.", "Without spin–orbit coupling, the gap in r²SCAN+rVV10 of a compound of Pb, Bi or Po can be far wider than the real one, as it is in PbTe and Bi₂Te₃.", "With spin–orbit coupling a gap in r²SCAN+rVV10 is usually too narrow, so it needn't be nearer the real one than the gap without."], "caution": "Some of these results are doubtful; see the notes after them.", "values": {"mean_surface_energy_J_per_m2": null, "ionisation_energy_eV": null, "electron_affinity_eV": null}, "structure": {"cell": {"a": 4.967, "c": 17.503}, "sites": [["Sr", "2a", 0, 0, 0], ["Sr", "2a", 0, 0, 0.3391], ["Sr", "4b", 0, 0.5, 0.1612], ["Bi", "2a", 0, 0, 0.8021], ["Sb", "2a", 0, 0, 0.5263], ["O", "2a", 0, 0, 0.1493]], "relaxed_in": "r²SCAN+rVV10", "starting_structure": "a calculated one, made by putting other elements into a structure from the Materials Project or the Crystallography Open Database and relaxing it with the learned potential PET-OMat", "slab": {"atoms": 35, "thickness_A": 23.9, "surface_cell": {"a": 4.97, "b": 9.43, "gamma": 105.3}}}, "ground_state": {"method": "r²SCAN+rVV10", "program": "dft", "energy_above_hull_meV_per_atom": 0, "magnetic_order": "none"}, "notes_on_the_results": {"notes": ["More than 3.5 Å below the face, neighbouring atoms move 0.7 Å against each other as the slab relaxes, so it may no longer be a piece of this crystal. So its figures are unreliable, and none is given as a value.", "The cut breaks 6.6 Sr–Bi (3.50 to 3.57 Å), 6.6 Sr–Sb (3.43 to 3.54 Å) and 4.4 Sr–O (2.49 to 3.32 Å) bonds per nm², for the two new faces together."], "on_the_method": {"known_error": "None applies, since it gives no value."}}, "run_times": {"this_property": ["The learned potential PET-OMat, first guess at the structure, which DFT may not use (7 atoms): 6 s on 4 vCPUs (AMD EPYC).", "The learned potential PET-OMat, screening and relaxations of candidate slabs, 4 runs (at most 128 atoms): from 42 s (1 face) to 2.6 min (13 faces) on 16 vCPUs (AMD EPYC), summing to 5.3 min.", "r²SCAN+rVV10 single point, 9 runs: from 8 s (7 atoms, 63 k-points) to 29 s (14 atoms, 96 k-points) on 4 vCPUs (AMD EPYC), summing to 2.9 min.", "r²SCAN+rVV10 single point, 20 runs: from 15 s (28 atoms, 9 k-points, cell with vacuum) to 3.7 min (56 atoms, 33 k-points, cell with vacuum) on 16 vCPUs, summing to 28 min.", "r²SCAN+rVV10 relaxation in a fixed cell, 8 runs (cell with vacuum): from 19 s (21 atoms, 8 k-points, 6 steps) to 2.8 min (70 atoms, 10 k-points, 8 steps) on 16 vCPUs, summing to 9.9 min.", "r²SCAN+rVV10 single point with band energies, 3 runs (cell with vacuum): from 52 s (42 atoms, 9 k-points, bands at 17 k-points) to 3.7 min (70 atoms, 12 k-points, bands at 13 k-points) on 16 vCPUs (AMD EPYC), summing to 5.9 min.", "r²SCAN+rVV10 single point with band energies, 2 runs (7 atoms, bands at 1 k-point): 6 s (64 k-points) and 7 s (75 k-points) on 4 vCPUs (AMD EPYC).", "HSE06 single point (7 atoms, 64 k-points): 12 s on 16 vCPUs (AMD EPYC).", "HSE06 single point (28 atoms, 4 k-points, cell with vacuum): 31 s on 16 vCPUs (AMD EPYC).", "Together these used 14 vCPU-hours.", "These runs were for 6 cuts of its faces together."]}}